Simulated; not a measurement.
{"formula": "Sc2NiPt", "space_group": "P4/mmm", "property": "Bader charges", "method": {"name": "r²SCAN, with Bader's analysis of the density", "program": "our DFT code", "known_error": "In our tests on over 100 crystals, our DFT code's and VASP's mean charges of an element differed by 0.01 e in the median, and by about 0.3 e at most, in perchlorates, where our DFT code's match a calculation with all the electrons."}, "notes": ["A Bader charge is not an oxidation state: in a salt it's usually smaller, and in an alloy it also counts how the atoms share the space.", "Our own script averages the atoms' charges, and gives any maximum of the density on a bond between two like atoms of a non-metal or metalloid to those atoms.", "Electrons between the atoms, as in an electride, count as an atom's unless the density has a maximum there.", "The values leave out spin–orbit coupling."], "caution": "The crystal's structure or ground state is in some doubt; see the notes after the results.", "structure": {"cell": {"a": 3.226, "c": 6.411}, "sites": [["Sc", "2g", 0, 0, 0.241], ["Ni", "1c", 0.5, 0.5, 0], ["Pt", "1d", 0.5, 0.5, 0.5]], "relaxed_in": "r²SCAN", "starting_structure": "a calculated one from the Open Quantum Materials Database"}, "values": {"mean_charges_e": {"Sc": 1.58, "Ni": -1.43, "Pt": -1.74}, "mean_basin_volumes_Å3": {"Sc": 10.5, "Ni": 20.6, "Pt": 25.2}}, "ground_state": {"method": "r²SCAN", "program": "our DFT code", "energy_above_hull_meV_per_atom": 17, "magnetic_order": "none"}, "notes_on_the_results": {"notes": ["The remaining notes are on the crystal's structure and ground state.", "Another structure of this formula, one from the Materials Project in space group Fm-3m, lies 17 meV per atom below the crystal."]}, "run_times": {"this_property": ["Our DFT code, r²SCAN single point with Bader charges (4 atoms, 3,150 k-points): 32 s on 4 vCPUs (Intel Xeon)."]}}